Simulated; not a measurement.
{"formula": "Ca3Cu2O4F2", "space_group": "I4/mmm", "property": "orbital make-up of the electronic states", "method": {"name": "r²SCAN+U (U = 3 eV on Cu), with Löwdin's projections of the states", "program": "our DFT code", "known_error": "In our tests on eleven compounds of Cr to Ni, VASP's U, which acts on other orbitals than our DFT code's, gave the d states 1 to 9 points more of the valence edge, in one made the lowest empty state another band's, and moved the d states' centre up by up to 0.4 eV and the anion's p down by up to 0.6 in the five where those were compared, while another choice of orbitals often changes a share by 10 to 60% of itself."}, "notes": ["Our DFT code projects the states on free atoms' orbitals, made orthogonal by Löwdin's method, and our own script averages over energy, so counts and shares are approximate.", "A shell's centre is the mean energy of the middle 80% of its filled states, over all its element's atoms, and its marks are the means around their 10% and 90% points. Its count includes its share of the bonds, so a formally empty shell has one too.", "What a shell has below the lowest energy that is counted, as in the 2s bands of N, O and F, is left out, so its count can be short.", "Energies are from the valence-band top, and states are counted down to −12 eV. A shell may have gaps between its marks, so its centre is a mean and needn't be a level. Weight in a distant band can pull a mark far out, and the centre too.", "The U lowers the filled states of the shell that it acts on and raises the empty ones, so these figures depend on its size.", "The shares of the highest filled and the lowest empty state are means over any states that are degenerate with them. Those within 0.3 eV can differ, since a flatter band nearby can outweigh that state.", "The rest of the states lies in shells that aren't named, such as most elements' outer s, or in no orbital, as between the atoms. Most metals' empty p shells aren't projected on, so their neighbours' counts and shares take in part of that weight.", "The empty d shell of Ca is projected on for the shares, and not for the counts.", "The d shell of Ca is wide enough to take in part of the neighbours' states, so its weight in the filled states can be too high.", "The remaining notes are on the crystal's structure and ground state.", "In our tests on ten oxides and oxychlorides of divalent Cu, the gap in r²SCAN with a U missed measured ones by 0.4 eV on average, and was from 1.0 too narrow to 0.4 too wide.", "r²SCAN+U can choose the wrong magnetic order, or give one to a crystal that really has none."], "caution": "The crystal's structure or ground state is in some doubt; see the notes after the results.", "structure": {"cell": {"a": 3.821, "c": 18.583}, "sites": [["Ca", "2a", 0, 0, 0], ["Ca", "4e", 0, 0, 0.1669], ["Cu", "4e", 0, 0, 0.4168], ["O", "8g", 0, 0.5, 0.086], ["F", "4e", 0, 0, 0.2875]], "relaxed_in": "r²SCAN+U (U = 3 eV on Cu)", "starting_structure": "a calculated one from the Open Quantum Materials Database"}, "values": {"filled_shells": {"Cu 3d": {"electrons_per_atom": 9.2, "centre_eV": -3.88, "lower_mark_eV": -5.7, "upper_mark_eV": -1.6}, "O 2p": {"electrons_per_atom": 5.3, "centre_eV": -2.83, "lower_mark_eV": -5.7, "upper_mark_eV": -1.1}, "F 2p": {"electrons_per_atom": 5.8, "centre_eV": -4.58, "lower_mark_eV": -5.3, "upper_mark_eV": -3.5}}, "shares_within_0.3_eV_of_the_valence_band_top_percent": {"O 2p": 70, "Cu 3d": 25, "Ca 3d": 1, "the rest": 5}, "shares_within_0.3_eV_of_the_conduction_band_bottom_percent": {"Cu 3d": 65, "O 2p": 19, "F 2p": 1, "the rest": 15}, "shares_of_the_highest_filled_state_percent": {"O 2p": 73, "Cu 3d": 23, "the rest": 3}, "shares_of_the_lowest_empty_state_percent": {"Cu 3d": 67, "O 2p": 14, "F 2p": 1, "the rest": 17}}, "ground_state": {"method": "r²SCAN+U", "program": "our DFT code", "energy_above_hull_meV_per_atom": 69, "magnetic_order": "antiferromagnetic"}, "notes_on_the_results": {"notes": ["The remaining notes are on the crystal's structure and ground state.", "The electrons with a U may settle in several states, and this is the lowest that a search found in this cell."]}, "run_times": {"this_property": ["Our DFT code, r²SCAN+U single point with density of states, 2 runs (22 atoms, 5×5×5 k-mesh, 1,210-point k-mesh for the density of states, spin-polarised): 60 s each on 16 vCPUs (AMD EPYC).", "Of these, the runs added for the analysis of the shells (methods run: r²SCAN+U) used 16 vCPU-minutes.", "Of these, the runs added for the analysis of the band edges (methods run: r²SCAN+U) used 16 vCPU-minutes.", "A calculation may also rest on runs that weren't added for it."]}}